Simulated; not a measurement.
{"material": "amorphous SiO₂/largely crystalline HfO₂ with an oxide layer of 50% Bi and 50% Sc, at 3.6×10¹⁴ cations/cm²", "family": "thinner and thicker dipole layers between amorphous silica and largely crystalline hafnia", "design": {"dopant": "Sc", "codopant": "Bi", "share": 50, "cations": 4}, "added_cations_1e14_per_cm2": {"Bi": 1.81, "Sc": 1.81}, "method": "Learned potentials made this structure. NEP89 quenched the two films, and PET-MAD relaxed them, and then, with every mass set to 25 u, melted the middle of the stack at 5000 K, held it at 3200 K for 4.5 ps, cooled it to 1400 K in 9 ps and then to 100 K, and relaxed it. r²SCAN at 500 eV (PAW, Γ point, dipole correction) then relaxed it for up to 12 steps, towards 0.12 eV/Å. Atoms tagged 0 stayed where the potentials put them, and those tagged 2 moved as one body. The undoped stacks' and crystalline oxides' values were calculated beforehand in the DFT code, with the same PAW files. A threshold shift is the vacuum step of a blank, which is the same stack with a layer of HfO₂, less this stack's. The blank's layer has as many cations as this one. What HSE06 adds to the blank is taken from a blank with eight. No cell was tested for whether bonds still join the silica to the hafnia.", "check_against_measurements": "At this dose the method failed its check. With La, Al and Y, mean shifts from the blank were 0.165 V off, where predicting no shift gives 0.166, though the three came out in the measured order. From the stack with no layer, which wasn't the check's zero, they were 0.05 V off. The measured values were interpolated or scaled from other doses, and the other elements and quantities are unchecked at this one. No measured shift was compared for Bi. Measured with Sc alone, in other stacks: −0.05 V for a whole film of its oxide, with fixed charge taken out (Adachi et al., ECS Transactions 11(4), 157, 2007).", "limits": "There is no silicon channel, gate metal or fixed charge, and the layer was put at the interface by hand. The potentials have no explicit long-range electrostatics. PET-MAD's energies favour large dipoles more than r²SCAN's do, so it probably exaggerates differences between layers. The slab's free faces can set its gap. The melt's height is fixed by an assumed volume for each oxide, which the added thickness mostly repeats.", "note": "This is one small glass. Its step scatters from glass to glass by 0.6 to 1.2 V, depending on the layer, so only the mean of many is a prediction. A state's shares are as the DFT code divides it among the atoms, and another division would give other shares.", "zero_of_the_shifts": "The blank only adds HfO₂ to HfO₂, which should shift nothing, yet its vacuum step lies 0.21 ± 0.05 V from that of the stack with no layer, for an unknown cause. So the zero of these shifts is unsure by about that much, and those from the blank were mostly more negative than the measured ones.", "threshold_shift_of_all_cells_V": {"mean": -0.332, "standard_error": 0.062, "cells": 126, "mean_from_the_stack_with_no_layer": -0.119}, "r2SCAN": {"vacuum_step_hafnia_less_silica_eV": -1.313, "slab_gap_eV": 4.356, "highest_filled_state_shares": {"O": 0.95, "Si": 0.0, "Hf": 0.05, "Sc": 0.0, "Bi": 0.0}, "lowest_empty_state_shares": {"O": 0.22, "Si": 0.01, "Hf": 0.03, "Sc": 0.71, "Bi": 0.04}, "threshold_shift_V": 0.125, "largest_force_left_eV_per_angstrom": 0.088, "dopants": {"Bi": {"effective_coordination_number": 3.23, "oxygen_bond_angstrom": 2.148, "share_of_its_oxygens_on_Si": 0.86, "share_of_its_oxygens_on_Hf": 0.14}, "Sc": {"effective_coordination_number": 4.66, "oxygen_bond_angstrom": 2.105, "share_of_its_oxygens_on_Si": 0.8, "share_of_its_oxygens_on_Hf": 0.5}}, "Si_O_Si_bridges": 42, "oxygens_on_one_Si": 12, "O_O_bonds": 0}, "structure_from_the_learned_potentials": {"cell_angstrom": [10.5, 10.5, 28.0], "elements": "O O O O O O Si O O O O O Si Si O O Si O O Si O O Si Si O O O Si O Si Si O O O O O Si O O O Si O O Si Si Si O Si Si Si Si Si O O Si Si O O O O O Si O O Si O O O O O O O Hf O Hf Hf O Hf Hf Hf O Hf O O O O O O O Hf Hf O Hf Hf O O O O Hf O O O Hf O O O O Hf O O O O O Hf O O O Hf Hf Hf O Hf O O O Hf Hf O O O O O O O O O O Hf Hf O O O Hf O O O Sc Bi Bi O Sc O O O", "tags": "1101110100001111010000111111010101100110101000101111100111111001100000012111212122221221212121112122112121121112211121111222212211221222212111221111111111", "positions_angstrom": [[8.699, 4.4, 10.911], [4.041, 3.541, 11.056], [5.738, 10.232, 6.3], [5.517, 4.574, 12.894], [2.978, 4.909, 13.142], [4.725, 1.108, 10.44], [6.43, 6.566, 7.529], [0.338, 5.875, 11.814], [1.25, 0.537, 7.413], [0.655, 1.933, 5.293], [3.642, 8.702, 6.738], [6.142, 5.999, 9.05], [6.821, 1.391, 14.825], [5.131, 6.86, 10.008], [10.068, 1.296, 9.087], [1.63, 0.331, 15.255], [0.728, 7.141, 7.93], [2.252, 1.833, 9.454], [9.621, 7.134, 5.383], [8.644, 1.46, 8.268], [10.139, 5.967, 7.687], [3.02, 0.403, 5.62], [4.147, 4.808, 12.043], [8.426, 0.485, 12.379], [6.035, 7.978, 10.673], [8.959, 1.894, 11.722], [9.177, 7.226, 10.883], [2.924, 4.2, 14.607], [0.461, 9.756, 5.188], [5.874, 4.332, 14.435], [0.999, 1.764, 8.45], [4.292, 6.129, 11.179], [2.16, 6.698, 7.277], [0.979, 7.335, 9.519], [6.549, 2.783, 11.356], [4.944, 6.432, 6.814], [1.363, 0.512, 5.797], [7.884, 2.51, 9.234], [7.779, 9.982, 11.323], [7.773, 0.113, 8.042], [3.404, 0.677, 9.611], [8.379, 9.39, 5.871], [6.859, 1.818, 17.301], [7.14, 9.61, 6.928], [4.124, 10.233, 6.678], [3.674, 7.267, 7.449], [1.557, 0.732, 12.466], [10.28, 2.947, 6.278], [0.346, 7.344, 10.999], [9.183, 5.756, 11.655], [2.139, 9.778, 11.962], [8.039, 2.917, 10.791], [2.503, 2.651, 14.439], [0.056, 8.493, 7.334], [9.87, 8.713, 5.881], [5.016, 2.305, 11.485], [1.043, 8.546, 11.846], [3.345, 9.558, 13.029], [4.627, 1.782, 12.94], [6.486, 5.792, 14.869], [7.104, 0.851, 13.302], [9.252, 5.818, 6.331], [8.962, 2.128, 6.816], [4.475, 4.315, 15.319], [7.702, 6.707, 14.233], [9.746, 4.379, 5.687], [3.961, 7.389, 9.044], [6.796, 8.162, 7.592], [7.65, 5.815, 6.736], [4.055, 0.388, 8.171], [0.745, 3.134, 7.593], [2.724, 9.951, 10.43], [5.178, 6.69, 21.282], [10.431, 1.628, 17.231], [5.178, 0.409, 17.478], [8.693, 5.797, 17.428], [5.177, 2.806, 22.755], [6.909, 8.427, 18.733], [3.427, 4.102, 22.385], [1.766, 0.492, 17.285], [1.678, 2.807, 22.758], [6.929, 9.353, 22.383], [10.428, 0.324, 20.997], [6.927, 2.853, 20.801], [5.391, 0.73, 15.316], [5.18, 8.058, 22.753], [5.177, 10.499, 22.807], [3.417, 1.749, 17.147], [3.426, 2.852, 20.8], [1.519, 5.759, 17.332], [3.428, 9.353, 22.383], [8.675, 9.567, 19.025], [6.925, 4.102, 22.385], [10.398, 3.123, 18.632], [5.18, 6.922, 19.101], [1.827, 4.204, 18.585], [3.428, 0.325, 20.994], [5.134, 1.702, 19.165], [8.676, 6.689, 21.283], [10.431, 8.103, 20.797], [5.123, 9.454, 18.965], [8.675, 1.813, 19.152], [10.428, 9.35, 22.384], [1.69, 1.694, 19.132], [3.429, 5.575, 20.996], [7.277, 8.23, 13.804], [6.904, 9.777, 17.195], [1.677, 6.689, 21.281], [9.863, 9.539, 16.76], [10.286, 4.518, 17.107], [8.677, 4.298, 18.958], [8.678, 8.058, 22.754], [8.677, 10.499, 22.812], [6.923, 3.224, 18.682], [6.785, 3.032, 14.711], [8.19, 0.728, 15.47], [10.428, 2.85, 20.803], [8.582, 0.538, 17.539], [10.344, 8.405, 18.669], [3.408, 2.941, 18.76], [1.562, 9.473, 18.622], [5.179, 1.439, 21.283], [3.429, 8.102, 20.798], [1.677, 5.248, 22.808], [5.177, 5.249, 22.81], [5.333, 5.849, 17.334], [1.677, 1.439, 21.285], [8.679, 2.808, 22.758], [10.478, 7.021, 17.247], [8.67, 6.99, 19.108], [8.674, 5.248, 22.811], [6.926, 5.575, 20.996], [1.712, 6.978, 19.138], [6.931, 8.103, 20.798], [1.677, 8.057, 22.752], [6.93, 0.327, 20.995], [1.678, 10.498, 22.811], [3.396, 8.275, 18.612], [10.426, 4.103, 22.387], [4.962, 4.244, 18.525], [6.893, 7.103, 17.229], [7.009, 4.598, 17.139], [8.68, 1.44, 21.286], [10.425, 5.575, 20.997], [1.98, 5.036, 15.553], [3.457, 6.741, 17.167], [8.855, 9.199, 15.058], [0.481, 1.595, 14.044], [5.981, 9.292, 12.222], [9.532, 10.314, 13.395], [3.54, 0.764, 14.192], [3.502, 9.71, 17.069], [8.302, 5.824, 13.013], [8.792, 7.015, 15.376]]}, "structure_after_r2SCAN": {"cell_angstrom": [10.5, 10.5, 28.0], "elements": "O O O O O O Si O O O O O Si Si O O Si O O Si O O Si Si O O O Si O Si Si O O O O O Si O O O Si O O Si Si Si O Si Si Si Si Si O O Si Si O O O O O Si O O Si O O O O O O O Hf O Hf Hf O Hf Hf Hf O Hf O O O O O O O Hf Hf O Hf Hf O O O O Hf O O O Hf O O O O Hf O O O O O Hf O O O Hf Hf Hf O Hf O O O Hf Hf O O O O O O O O O O Hf Hf O O O Hf O O O Sc Bi Bi O Sc O O O", "tags": "1101110100001111010000111111010101100110101000101111100111111001100000012111212122221221212121112122112121121112211121111222212211221222212111221111111111", "positions_angstrom": [[8.651, 4.586, 10.892], [3.95, 3.742, 11.212], [5.738, 10.232, 6.3], [5.491, 4.687, 13.019], [3.006, 5.262, 13.287], [4.743, 1.376, 10.344], [6.43, 6.566, 7.529], [0.337, 6.021, 11.798], [1.25, 0.537, 7.413], [0.655, 1.933, 5.293], [3.642, 8.702, 6.738], [6.142, 5.999, 9.05], [6.72, 1.606, 14.858], [5.183, 6.946, 9.998], [10.069, 1.284, 9.081], [1.524, 0.677, 15.301], [0.728, 7.141, 7.93], [2.245, 1.864, 9.448], [9.621, 7.134, 5.383], [8.644, 1.46, 8.268], [10.139, 5.967, 7.687], [3.02, 0.403, 5.62], [4.149, 5.023, 12.171], [8.38, 0.722, 12.438], [6.088, 8.142, 10.54], [8.906, 2.118, 11.758], [9.19, 7.39, 10.85], [2.928, 4.469, 14.719], [0.461, 9.756, 5.188], [5.874, 4.576, 14.565], [0.999, 1.764, 8.45], [4.428, 6.31, 11.279], [2.16, 6.698, 7.277], [1.0, 7.39, 9.506], [6.494, 3.017, 11.316], [4.944, 6.432, 6.814], [1.363, 0.512, 5.797], [7.915, 2.555, 9.238], [7.79, 10.2, 11.363], [7.773, 0.113, 8.042], [3.448, 0.769, 9.609], [8.379, 9.39, 5.871], [6.71, 2.138, 17.405], [7.14, 9.61, 6.928], [4.124, 10.233, 6.678], [3.674, 7.267, 7.449], [1.588, 0.892, 12.458], [10.28, 2.947, 6.278], [0.357, 7.484, 10.977], [9.182, 5.929, 11.636], [2.162, 9.91, 12.006], [7.996, 3.092, 10.766], [2.568, 2.919, 14.416], [0.056, 8.493, 7.334], [9.87, 8.713, 5.881], [4.973, 2.495, 11.489], [1.039, 8.709, 11.806], [3.279, 9.674, 13.154], [4.618, 1.816, 12.888], [6.556, 6.019, 14.87], [7.05, 1.058, 13.348], [9.252, 5.818, 6.331], [8.962, 2.128, 6.816], [4.469, 4.632, 15.449], [7.728, 6.956, 14.216], [9.746, 4.379, 5.687], [3.961, 7.389, 9.044], [6.796, 8.162, 7.592], [7.65, 5.815, 6.736], [4.055, 0.388, 8.171], [0.745, 3.134, 7.593], [2.864, 10.056, 10.518], [4.992, 7.077, 21.381], [10.265, 1.956, 17.321], [5.017, 0.753, 17.572], [8.523, 6.12, 17.532], [4.991, 3.193, 22.854], [6.738, 8.762, 18.82], [3.241, 4.489, 22.484], [1.612, 0.854, 17.346], [1.492, 3.194, 22.856], [6.743, 9.74, 22.482], [10.242, 0.71, 21.096], [6.741, 3.239, 20.9], [5.285, 0.999, 15.383], [4.994, 8.445, 22.852], [4.991, 10.885, 22.906], [3.252, 2.109, 17.237], [3.24, 3.238, 20.899], [1.365, 6.077, 17.425], [3.242, 9.739, 22.482], [8.515, 9.916, 19.119], [6.739, 4.489, 22.484], [10.228, 3.46, 18.72], [5.015, 7.283, 19.201], [1.65, 4.568, 18.71], [3.242, 0.711, 21.092], [4.957, 2.063, 19.257], [8.49, 7.075, 21.382], [10.245, 8.49, 20.896], [4.941, 9.81, 19.055], [8.506, 2.17, 19.243], [10.242, 9.737, 22.483], [1.516, 2.054, 19.218], [3.243, 5.962, 21.095], [7.262, 8.455, 13.746], [6.731, 10.111, 17.314], [1.491, 7.075, 21.38], [9.721, 9.841, 16.862], [10.124, 4.841, 17.192], [8.503, 4.651, 19.039], [8.492, 8.444, 22.853], [8.491, 10.886, 22.911], [6.745, 3.555, 18.771], [6.743, 3.244, 14.819], [8.049, 0.943, 15.558], [10.242, 3.237, 20.902], [8.422, 0.862, 17.637], [10.187, 8.74, 18.756], [3.23, 3.292, 18.859], [1.392, 9.84, 18.689], [4.993, 1.826, 21.381], [3.243, 8.488, 20.897], [1.491, 5.635, 22.907], [4.991, 5.635, 22.909], [5.149, 6.187, 17.461], [1.491, 1.825, 21.384], [8.493, 3.194, 22.857], [10.31, 7.328, 17.354], [8.487, 7.345, 19.199], [8.488, 5.635, 22.91], [6.74, 5.961, 21.094], [1.534, 7.345, 19.227], [6.745, 8.49, 20.896], [1.491, 8.444, 22.851], [6.744, 0.713, 21.094], [1.492, 10.885, 22.909], [3.214, 8.642, 18.694], [10.24, 4.489, 22.486], [4.783, 4.594, 18.646], [6.724, 7.431, 17.298], [6.82, 4.929, 17.235], [8.494, 1.827, 21.385], [10.239, 5.962, 21.096], [1.945, 5.193, 15.729], [3.285, 7.09, 17.268], [8.818, 9.488, 15.128], [0.509, 1.896, 13.944], [5.995, 9.426, 12.134], [9.507, 10.617, 13.471], [3.491, 0.93, 14.206], [3.34, 10.059, 17.143], [8.366, 6.052, 13.029], [8.741, 7.338, 15.407]]}, "run_times": ["melt and quench of 2 cells with the learned potential PET-MAD, 64 runs (154 atoms): 2,175 to 4,203 s each on 4 vCPUs (AMD EPYC, Intel Xeon).", "r²SCAN relaxation, 128 runs (154 atoms): 75 to 1,168 s each on 16 vCPUs (AMD EPYC, Intel Xeon).", "HSE06 single point, 4 runs (154 atoms): 345 to 671 s each on 16 vCPUs (AMD EPYC, Intel Xeon)."]}